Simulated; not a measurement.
{"formula": "SrRhAgGe", "space_group": "P4/nmm", "property": "relaxed structure and formation energy", "method": {"name": "r²SCAN", "program": "dft", "known_error": "On alloys and other crystals with few anions or none in our tests, it missed measured formation enthalpies by 0.05 eV per atom and volumes by 1.5% on average. Its competing phases and elements may have used any of our builds. Put on one zero, their energies agreed within 0.13 meV per atom in nine of ten, but about one magnetic run in fifty ended in another state."}, "notes": ["A learned potential took the relaxation's first steps, and DFT finished it. No distortion of lower symmetry was looked for, except any that an order of spins or orbitals brings, so the crystal may be unstable against one.", "The hull is built from a list of measured and predicted phases of these elements, in the same method. Most of those were relaxed by a learned potential and then loosely by DFT, which in a few left the potential's cell as it was.", "In our tests the cohesive energies of 22 transition metals missed by 0.4 eV per atom on average, and a compound carries its elements' errors in proportion.", "The states at the Fermi level are averaged over about 0.1 eV.", "The formation energy is relative to fcc Sr (ferromagnetic in r²SCAN, unlike the real metal; the moments lower that metal by about 8 meV per Sr atom), fcc Rh, fcc Ag and diamond Ge.", "Our list of phases has no other structure of this formula, so none was compared."], "values": {"formation_energy_eV_per_atom": -0.545, "energy_above_hull_meV_per_atom": 94, "cohesive_energy_eV_per_atom": 4.04, "band_gap_eV": 0.0, "states_at_fermi_level_per_eV_per_atom": 0.44, "unenhanced_sommerfeld_coefficient_mJ_per_K2_per_mol_of_atoms": 1.03, "density_g_per_cm3": 6.74, "volume_Å3_per_atom": 22.86, "magnetic_order": "none", "dimensions_of_bonding": 3, "is_polar": false, "nearest_neighbours_Å": {"Rh–Ge": 2.43, "Ag–Ag": 2.89, "Sr–Ge": 3.24}, "neighbours": {"Sr": "4 Ge at 3.24 Å, 4 Ag at 3.37 Å and 4 Rh at 3.46 Å", "Rh": "4 Ge at 2.43 Å, 4 Rh at 2.89 Å and 4 Sr at 3.46 Å", "Ag": "4 Ag at 2.89 Å and 4 Sr at 3.37 Å", "Ge": "4 Rh at 2.43 Å and 4 Sr at 3.24 Å"}, "shortest_distances_of_other_pairs_Å": {"Ge–Ge": 3.92}, "lowest_mixture_of_other_formulas": [{"formula": "SrRh2Ge2", "space_group": "I4/mmm", "share_of_atoms": 0.625, "formation_energy_eV_per_atom": -0.85, "structure_is_from": "the Materials Project"}, {"formula": "SrAg2", "space_group": "Imma", "share_of_atoms": 0.375, "formation_energy_eV_per_atom": -0.287, "structure_is_from": "the Materials Project"}], "energy_above_that_mixture_meV_per_atom": 94}, "structure": {"origin_choice": 2, "cell": {"a": 4.09, "c": 10.932}, "sites": [["Sr", "2c", 0.25, 0.25, 0.2552], ["Rh", "2a", 0.75, 0.25, 0], ["Ag", "2b", 0.75, 0.25, 0.5], ["Ge", "2c", 0.25, 0.25, 0.8791]], "relaxed_in": "r²SCAN", "before_relaxation": {"source": "a calculated one from the Alexandria database", "space_group": "P4/nmm", "origin_choice": 2, "cell": {"a": 4.133, "c": 10.914}, "sites": [["Sr", "2c", 0.25, 0.25, 0.2539], ["Rh", "2a", 0.75, 0.25, 0], ["Ag", "2b", 0.75, 0.25, 0.5], ["Ge", "2c", 0.25, 0.25, 0.8767]]}}, "notes_on_the_results": {"notes": ["No lower state came from starting with parallel or opposed spins."]}, "run_times": {"relaxation_and_ground_state": ["The learned potential PET-MAD, first guess at the structure, which DFT may not use (8 atoms): 12 s on 4 vCPUs (AMD EPYC).", "r²SCAN single point, 10 runs: from 8 s (8 atoms, 200 k-points, light settings) to 22 s (16 atoms, 98 k-points, spin-polarised, light settings) on 4 vCPUs, summing to 2.3 min.", "r²SCAN single point, 2 runs (16 atoms, spin-polarised, light settings): 10 s (100 k-points) and 22 s (108 k-points) on 16 vCPUs.", "r²SCAN relaxation (8 atoms, 196 k-points, 4 steps): 20 s on 4 vCPUs (Intel Xeon).", "r²SCAN single point with band energies (8 atoms, 256 k-points, bands at 126 k-points): 21 s on 4 vCPUs (Intel Xeon).", "Together these used 21 vCPU-minutes."]}}